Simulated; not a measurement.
{"formula": "BiCuW2O8", "space_group": "P-1", "property": "electronic permittivity and Born charges", "method": {"name": "HSE06 perturbation theory, with the ions held, on the structure from r²SCAN", "program": "dft", "known_error": "In our tests of HSE06 on 19 crystals without moments, the electronic permittivity was typically 2% from the measured one, and at worst 35% too low."}, "notes": ["The indices and the reflectance, at normal incidence, hold well below the gap and above the vibrations, and the polarisability is by Clausius and Mossotti's relation. A single permittivity is a mean over directions, and the single index and the reflectance follow from the mean electronic permittivity. The principal indices are listed lowest first, and the birefringence is their spread.", "Tensors have x along a and y in the plane of a and b, and a Born tensor is that of the atom at its site's listed position, with a row for each direction of the field. An element's sites are numbered in the structure's order.", "The structure's stability wasn't tested in HSE06.", "The values leave out spin–orbit coupling.", "The remaining notes are on the crystal's structure and ground state.", "A measured crystal that otherwise matches it is reported with a distortion to a lower symmetry, which the calculated one lacks.", "r²SCAN binds monovalent Cu in oxides too weakly against divalent Cu and the metal, by about 0.1 eV for each Cu atom in our test against measurement. So it makes Cu₂O unstable against CuO and Cu, though the real one is stable.", "r²SCAN puts Cu's and Ag's filled d levels too high, so such a compound's gap is typically 0.8 to 1.5 eV too narrow, and can close.", "With spin–orbit coupling a gap in r²SCAN is usually too narrow, so it needn't be nearer the real one than the gap without."], "caution": "Some of these results are doubtful; see the notes after them.", "values": {"electronic_permittivity": 5.18, "refractive_index": 2.27, "principal_refractive_indices": [2.144, 2.275, 2.399], "birefringence": 0.255, "reflectance_below_the_gap": 0.152, "electronic_polarisability_Å3_per_formula_unit": 22.2, "electronic_permittivity_tensor": [[5.16, 0.1, -0.06], [0.1, 5.46, 0.49], [-0.06, 0.49, 4.9]], "born_charges_e": [{"site": "Bi", "mean": 5.77, "tensor": [[4.56, 0.99, -1.07], [0.57, 6.86, 0.44], [0.57, 0.96, 5.9]]}, {"site": "Cu", "mean": 0.9, "tensor": [[0.97, 0.32, 0.23], [0.18, 1.03, 0.18], [0.18, 0.01, 0.71]]}, {"site": "W", "mean": 6.41, "tensor": [[6.94, 0.26, 0.48], [0.14, 6.08, 0.6], [-0.46, 0.12, 6.2]]}, {"site": "O1", "mean": -2.41, "tensor": [[-1.35, -1.02, 0.26], [-0.65, -4.16, 1.64], [0.14, 1.72, -1.73]]}, {"site": "O2", "mean": -2.89, "tensor": [[-3.26, 1.45, -0.17], [1.36, -2.04, -0.9], [0.19, -0.81, -3.35]]}, {"site": "O3", "mean": -1.98, "tensor": [[-2.69, 0.06, 1.1], [0.23, -1.6, -0.03], [1.14, 0.09, -1.65]]}, {"site": "O4", "mean": -2.47, "tensor": [[-2.4, -1.4, -1.25], [-1.45, -2.23, -1.62], [-1.38, -1.61, -2.78]]}]}, "structure": {"cell": {"a": 5.01, "b": 6.052, "c": 6.161, "alpha": 109.45, "beta": 92.08, "gamma": 112.49}, "sites": [["Bi", "1a", 0, 0, 0], ["Cu", "1f", 0.5, 0, 0.5], ["W", "2i", 0.2443, 0.4767, 0.6667], ["O", "2i", 0.003, 0.254, 0.7759], ["O", "2i", 0.032, 0.6899, 0.6623], ["O", "2i", 0.4608, 0.2968, 0.5227], ["O", "2i", 0.4965, 0.7255, 0.9244]], "relaxed_in": "r²SCAN", "starting_structure": "a measured one from the Crystallography Open Database"}, "ground_state": {"method": "r²SCAN", "program": "dft", "energy_above_hull_meV_per_atom": 28, "magnetic_order": "none"}, "notes_on_the_results": {"notes": ["Where the gap without exact exchange is narrow or closed, as it is here, HSE06's electronic permittivity can be far off. In our test on PbS, as HSE06 relaxed it, it was 24% too low.", "The remaining notes are on the crystal's structure and ground state.", "The crystal's relaxation began in space group P1 with 12 atoms in the primitive cell, and ended within 0.03 Å of the higher symmetry of space group P-1."]}, "run_times": {"this_property": ["HSE06 single point (12 atoms, 60 k-points): 26 s on 16 vCPUs (AMD EPYC).", "HSE06 DFPT permittivity and Born charges with their ground state (12 atoms, 60 k-points, 96-point k-mesh for the field's response in a reduced basis, 384-point k-mesh for the sum of the electric susceptibility, 12-point k-mesh for the exact exchange in that response): 22 min on 32 vCPUs (Intel Xeon).", "Together these used 12 vCPU-hours."]}}